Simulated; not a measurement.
{"formula": "Na2CePrS4", "space_group": "P2/m", "property": "refractive index and optical absorption", "method": {"name": "r²SCAN by independent particles, moved to HSE06's gap, without excitons, local fields, phonons or spin–orbit coupling", "program": "our DFT code", "known_error": "We have no test on magnets or with 4f electrons held in the core, and in our tests on 54 other crystals with direct gaps over 1.2 eV, it missed the refractive index measured below the gap by 3% on average."}, "notes": ["Spin–orbit coupling, which is left out, splits a partly filled f shell, and may change the gap and this spectrum markedly.", "The onsets share the error of HSE06's gap. We have no test on such magnets, and in our tests on 44 magnetic insulators of 3d metals HSE06 missed the measured gap by 0.7 eV on average.", "Coordinates of k are in the reciprocal axes of the conventional cell.", "The remaining notes are on the crystal's structure and ground state.", "Pr is calculated as trivalent, with its 4f electrons held in the core, so their moment and levels are left out. Its PAW file is pslibrary's, regenerated with an added f projector that was set by agreement with VASP.", "r²SCAN leaves the 4f electron of trivalent Ce at the Fermi level, which can make an insulator a metal. A partly filled 4f shell has several states in r²SCAN, and a calculation can end in one that is up to 0.1 eV per atom above the lowest.", "Beside the open 4f shell of trivalent Ce, Eu or Yb, the gap in r²SCAN usually opens at the 4f levels, and was 4 to 8 times too narrow in our tests on five oxides.", "r²SCAN can choose the wrong magnetic order, or give one to a crystal that really has none."], "caution": "Some of these results are doubtful; see the notes after them.", "values": {"refractive_index_at_long_wavelengths": 2.07, "electronic_permittivity": 4.28, "refractive_index_at_589_nm": 2.13, "refractive_index_at_589_nm_by_polarisation": {"perpendicular to the bc plane": 2.05, "along b": 2.17, "along c": 2.18}, "birefringence_at_long_wavelengths": 0.109, "birefringence_at_589_nm": 0.128, "abbe_number": 22, "onset_of_direct_absorption_at_1_per_μm_eV": 2.93, "onset_above_band_gap_eV": 0.11, "onset_of_direct_absorption_at_10_per_μm_eV": 5.31, "direct_absorption_at_589_nm_per_μm": 0, "efficiency_of_an_ideal_solar_cell_0.5_μm_thick_by_direct_absorption_percent": 4.5}, "structure": {"cell": {"a": 7.058, "b": 4.164, "c": 7.211, "beta": 109.9}, "sites": [["Na", "1a", 0, 0, 0], ["Na", "1f", 0, 0.5, 0.5], ["Ce", "1e", 0.5, 0.5, 0], ["Pr", "1g", 0.5, 0, 0.5], ["S", "2m", 0.2643, 0, 0.7554], ["S", "2n", 0.2634, 0.5, 0.2537]], "relaxed_in": "r²SCAN", "starting_structure": "a calculated one from the Alexandria database"}, "ground_state": {"method": "r²SCAN", "program": "our DFT code", "energy_above_hull_meV_per_atom": 0, "magnetic_order_without_the_4f_moments_of_Pr": "ferromagnetic", "kind_of_order_is_decided_in_this_method": false}, "notes_on_the_results": {"notes": ["Every transition is moved up by 2.10 eV, which makes the least direct gap 2.83 eV, as in HSE06. That is also its band gap, to within 0.02 eV.", "The transition across r²SCAN's least direct gap, at the zone-boundary point k = (0.5, 0.5, −0.5), is weak: its Kane energy 2|p|²/m is 0.05 eV, as a mean over polarisations. That is summed over the 2 transitions within about 0.03 eV of the lowest. The first transition at that point whose mean Kane energy is 1 eV or more lies 2.49 eV higher.", "Some polarisation reaches 1 per μm at 2.90 eV, but from 4.40 to 4.99 eV none does, and only at 5.16 eV do they all. The first polarisation lies nearly perpendicular to the ab plane and the last at 29° from a, 66° apart. In between, the strongest absorption falls back to 0.44 per μm, at 3.80 eV.", "Up to 10 eV, the mean ε₂, smoothed by 0.1 eV, has peaks of 0.27 at 3.1 eV, 6.1 at 6.1 eV and 9.2 at 8.6 eV.", "Sunlight (AM1.5G) offers 2.9 mA/cm² above the band gap of 2.82 eV, of which a film 500 nm thick on a mirror, with no reflection at its front, absorbs 1.9. With only the radiative loss of a perfect absorber with that gap, a film's efficiency would be 4.5%. That is as uncertain as the absorption near the edge.", "The shift exceeds the gap that it corrects, so the strength of the absorption near the edge is uncertain. Where that absorption is strong, the index is uncertain too, even at long wavelengths. In a magnet one shift for all transitions is crude, and those within an ion's own shell, which colour many such crystals, are missing. The 4f electrons of Pr are held in the core, so every transition from or to them is missing, and the real crystal can absorb light below these onsets. r²SCAN misplaces the f levels of Ce, so the transitions from or to them are unreliable.", "A weaker band lies below the main absorption, and the onset at 1 per μm may be either's.", "The remaining notes are on the crystal's structure and ground state.", "The magnetic order is undecided, since the lowest states are too close to rank with confidence."]}, "run_times": {"this_property": ["Our DFT code, HSE06 single point with band energies (8 atoms, 45 k-points, bands at 7 k-points, spin-polarised): 6.8 min on 16 vCPUs (Intel Xeon).", "Our DFT code, r²SCAN single point with independent-particle optics, 2 runs (8 atoms, 224 k-points, spin-polarised): 68 s (1 k-point for the optics, 30 empty bands) and 2.6 min (54 empty bands, k·p interpolation between the k-points) on 16 vCPUs (Intel Xeon).", "Together these used 2.8 vCPU-hours."]}}